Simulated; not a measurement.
{"material": "amorphous SiO₂/largely crystalline HfO₂ with an oxide layer of Tm", "family": "dipole layers between amorphous silica and largely crystalline hafnia", "design": {"dopant": "Tm", "codopant": null, "share": 50}, "added_cations_1e14_per_cm2": {"Tm": 7.26}, "method": "Learned potentials made this structure. NEP89 quenched the two films, and PET-MAD relaxed them, and then, with every mass set to 25 u, melted the middle of the stack at 5000 K, held it at 3200 K for 4.5 ps, cooled it to 1400 K in 9 ps and then to 100 K, and relaxed it. r²SCAN in our DFT code at 500 eV (PAW, Γ point, dipole correction) then relaxed it for up to 12 steps, towards 0.12 eV/Å. Atoms tagged 0 stayed where the potentials put them, and those tagged 2 moved as one body. The undoped stacks' and crystalline oxides' values were calculated beforehand in our DFT code, with the same PAW files. A threshold shift is the vacuum step of a blank, which is the same stack with a layer of HfO₂, less this stack's. The learned potential is poor for open 4f shells, so it melted Lu in place of Tm, and only the DFT relaxation tells the two apart. There Tm is trivalent, with its 4f electrons held in the core, so their levels are left out of the gap.", "check_against_measurements": "This method missed its check: for six elements, differences between mean shifts were 0.32 V off, where 0.25 was allowed and predicting no change gives 0.44. That supports a large change's direction, and not its size. The other quantities are unchecked. No measured shift was compared for Tm.", "limits": "There is no silicon channel, gate metal or fixed charge, and the layer was put at the interface by hand. The potentials have no explicit long-range electrostatics. PET-MAD's energies favour large dipoles more than r²SCAN's do, so it probably exaggerates differences between layers. The slab's free faces can set its gap. The melt's height is fixed by an assumed volume for each oxide, which the added thickness mostly repeats.", "note": "This is one small glass. Its step scatters from glass to glass by 0.6 to 1.2 V, depending on the layer, so only the mean of many is a prediction. A state's shares are as our DFT code divides it among the atoms, and another division would give other shares.", "caution": "Some of these results are doubtful; see the notes after them.", "zero_of_the_shifts": "The blank only adds HfO₂ to HfO₂, which should shift nothing, yet its vacuum step lies 0.26 ± 0.05 V from that of the stack with no layer, for an unknown cause. So the zero of these shifts is unsure by about that much, and those from the blank were mostly more negative than the measured ones.", "threshold_shift_of_all_cells_V": {"mean": -0.266, "standard_error": 0.083, "cells": 126, "mean_from_the_stack_with_no_layer": -0.01}, "r2SCAN": {"vacuum_step_hafnia_less_silica_eV": -1.307, "slab_gap_eV": 4.282, "highest_filled_state_shares": {"Si": 0.0, "O": 0.96, "Hf": 0.02, "Tm": 0.02}, "lowest_empty_state_shares": {"Si": 0.0, "O": 0.39, "Hf": 0.6, "Tm": 0.0}, "threshold_shift_V": -0.173, "largest_force_left_eV_per_angstrom": 0.113, "dopants": {"Tm": {"effective_coordination_number": 5.23, "oxygen_bond_angstrom": 2.209, "share_of_its_oxygens_on_Si": 0.3, "share_of_its_oxygens_on_Hf": 0.79}}, "Si_O_Si_bridges": 42, "oxygens_on_one_Si": 12, "O_O_bonds": 0}, "structure_from_the_learned_potentials": {"cell_angstrom": [10.5, 10.5, 29.0], "elements": "Si O Si O O O O O O Si O O Si O O O Si O O O Si O O O Si O O O O O Si O Si Si Si Si Si Si O O O O O Si Si O O O Si O O Si O Si Si O O Si O Si O O O O Si O O O O O Si O O Hf O O O O O O O O Hf Hf O Hf O O Hf O O O O O O O O O Hf Hf Hf Hf Hf Hf Hf O Hf O O O O O Hf Hf Hf Hf O O O Hf O O O Hf O O O Hf O O O O O Hf Hf O O O O Hf O Hf O O O Tm O O O O O O Tm Tm O Tm Tm O O O Tm Tm Tm O", "tags": "00101001100001000111111100000101000011100011011011010110011001000110111021122122111211212121211222121211122111121121221122221122221212211212122111111111111111111111", "positions_angstrom": [[4.132, 8.754, 5.828], [2.688, 8.373, 5.126], [8.696, 0.065, 12.431], [7.721, 10.191, 6.19], [7.963, 9.161, 11.963], [3.812, 10.216, 6.436], [1.936, 1.716, 5.947], [3.864, 2.946, 10.051], [5.632, 6.536, 14.792], [5.612, 3.394, 6.54], [0.353, 2.418, 8.036], [10.269, 0.332, 6.543], [8.254, 7.881, 8.364], [9.514, 2.861, 10.216], [8.756, 3.938, 7.799], [3.432, 5.638, 8.246], [9.342, 2.672, 8.63], [1.482, 1.903, 10.432], [4.349, 8.344, 15.932], [6.363, 2.95, 10.721], [4.604, 6.718, 16.132], [5.291, 5.26, 10.099], [0.202, 2.751, 12.604], [1.252, 6.333, 12.758], [0.407, 1.832, 6.498], [3.043, 1.366, 8.216], [9.001, 9.326, 8.346], [4.945, 4.82, 6.117], [0.233, 7.231, 5.448], [5.971, 7.664, 10.968], [9.237, 6.753, 5.886], [3.844, 7.64, 9.537], [8.638, 3.799, 6.172], [2.546, 6.866, 8.871], [3.883, 5.871, 6.692], [1.753, 7.31, 5.974], [2.122, 7.038, 11.649], [6.431, 2.395, 12.255], [3.436, 0.243, 10.526], [9.83, 2.774, 5.671], [2.514, 5.866, 5.796], [5.71, 3.415, 8.144], [4.665, 0.132, 14.694], [3.92, 1.234, 13.751], [7.04, 8.724, 5.97], [0.776, 3.497, 15.268], [2.076, 8.676, 11.699], [8.46, 1.379, 8.152], [5.287, 3.668, 9.716], [9.876, 0.536, 11.398], [4.424, 7.41, 6.716], [7.534, 7.696, 11.356], [5.634, 8.903, 5.166], [4.735, 6.729, 10.573], [0.051, 2.009, 11.171], [9.16, 6.843, 7.509], [8.917, 5.226, 5.459], [2.95, 1.614, 9.808], [8.242, 7.4, 9.916], [3.354, 1.25, 6.648], [6.888, 8.104, 7.492], [1.579, 6.58, 10.128], [7.098, 3.296, 5.875], [4.581, 2.198, 6.136], [8.854, 0.055, 7.302], [4.985, 1.801, 12.667], [4.537, 9.245, 12.456], [1.863, 7.658, 7.593], [9.371, 10.471, 13.897], [3.248, 2.434, 14.559], [3.194, 9.847, 11.87], [8.114, 7.74, 5.224], [9.237, 1.592, 23.819], [7.211, 5.352, 14.091], [10.45, 8.303, 19.297], [6.428, 1.59, 23.87], [9.238, 5.094, 23.817], [2.773, 5.105, 20.16], [1.498, 3.341, 22.058], [3.993, 8.591, 23.82], [8.092, 8.588, 20.291], [2.346, 6.92, 18.275], [1.351, 5.145, 18.345], [0.032, 10.339, 23.446], [0.007, 5.245, 19.817], [4.685, 10.319, 16.742], [3.988, 1.597, 23.815], [0.632, 0.259, 19.009], [7.865, 1.592, 22.347], [8.464, 10.493, 18.024], [4.029, 6.84, 21.861], [9.978, 8.843, 16.414], [9.243, 8.593, 23.82], [7.523, 8.638, 15.231], [9.232, 1.732, 15.744], [3.985, 5.094, 23.821], [6.427, 5.09, 23.871], [4.022, 3.348, 21.861], [1.841, 1.54, 18.004], [5.282, 6.841, 23.446], [8.498, 10.317, 15.957], [2.616, 5.092, 22.344], [9.346, 3.457, 19.748], [3.899, 6.722, 19.594], [6.732, 5.107, 18.276], [6.748, 3.342, 22.057], [0.034, 6.841, 23.442], [5.17, 6.544, 17.692], [3.379, 8.571, 20.259], [8.428, 1.586, 20.156], [2.818, 1.655, 20.032], [9.274, 3.34, 21.863], [9.144, 6.898, 19.765], [4.234, 3.373, 19.636], [7.864, 5.092, 22.346], [9.378, 10.145, 19.716], [9.277, 10.34, 21.862], [1.178, 5.092, 23.868], [0.26, 3.072, 18.299], [4.117, 10.474, 19.793], [1.177, 1.59, 23.874], [6.434, 8.593, 23.872], [6.751, 10.34, 22.054], [5.277, 3.342, 23.444], [2.741, 3.622, 18.04], [10.45, 5.702, 17.045], [6.753, 6.843, 22.06], [5.285, 10.34, 23.445], [1.501, 10.342, 22.058], [4.027, 10.338, 21.863], [6.78, 3.633, 13.272], [9.277, 6.843, 21.86], [5.379, 1.745, 19.94], [2.62, 8.592, 22.346], [2.614, 1.592, 22.347], [5.598, 10.043, 18.558], [5.31, 5.161, 19.819], [1.504, 6.843, 22.052], [7.357, 5.025, 16.163], [0.028, 3.34, 23.446], [9.191, 5.336, 14.507], [7.869, 8.592, 22.347], [1.184, 8.59, 23.869], [5.461, 3.51, 17.857], [3.836, 1.568, 17.164], [6.87, 1.486, 18.382], [3.016, 10.031, 18.122], [3.679, 6.489, 11.795], [1.315, 0.574, 16.368], [2.64, 0.465, 13.007], [3.492, 5.589, 15.926], [7.53, 1.215, 12.403], [3.93, 3.532, 16.235], [9.412, 3.751, 16.366], [6.577, 0.612, 16.394], [0.445, 4.646, 13.571], [0.605, 1.46, 14.586], [8.08, 3.435, 18.184], [7.986, 5.044, 20.162], [7.645, 6.635, 12.579], [1.201, 8.936, 17.71], [5.65, 8.683, 14.103], [8.902, 7.058, 16.192], [8.025, 6.74, 18.113]]}, "structure_after_r2SCAN": {"cell_angstrom": [10.5, 10.5, 29.0], "elements": "Si O Si O O O O O O Si O O Si O O O Si O O O Si O O O Si O O O O O Si O Si Si Si Si Si Si O O O O O Si Si O O O Si O O Si O Si Si O O Si O Si O O O O Si O O O O O Si O O Hf O O O O O O O O Hf Hf O Hf O O Hf O O O O O O O O O Hf Hf Hf Hf Hf Hf Hf O Hf O O O O O Hf Hf Hf Hf O O O Hf O O O Hf O O O Hf O O O O O Hf Hf O O O O Hf O Hf O O O Tm O O O O O O Tm Tm O Tm Tm O O O Tm Tm Tm O", "tags": "00101001100001000111111100000101000011100011011011010110011001000110111021122122111211212121211222121211122111121121221122221122221212211212122111111111111111111111", "positions_angstrom": [[4.132, 8.754, 5.828], [2.688, 8.373, 5.126], [8.745, 0.081, 12.331], [7.721, 10.191, 6.19], [7.937, 9.202, 11.897], [3.812, 10.216, 6.436], [1.936, 1.716, 5.947], [3.907, 2.945, 10.059], [5.672, 6.532, 14.66], [5.612, 3.394, 6.54], [0.353, 2.418, 8.036], [10.269, 0.332, 6.543], [8.254, 7.881, 8.364], [9.521, 2.873, 10.211], [8.756, 3.938, 7.799], [3.432, 5.638, 8.246], [9.342, 2.672, 8.63], [1.51, 1.962, 10.389], [4.423, 8.406, 15.776], [6.457, 3.003, 10.649], [4.665, 6.792, 16.0], [5.278, 5.274, 10.11], [0.252, 2.704, 12.56], [1.2, 6.439, 12.761], [0.407, 1.832, 6.498], [3.043, 1.366, 8.216], [9.001, 9.326, 8.346], [4.945, 4.82, 6.117], [0.233, 7.231, 5.448], [5.964, 7.621, 11.07], [9.237, 6.753, 5.886], [3.848, 7.64, 9.539], [8.638, 3.799, 6.172], [2.546, 6.866, 8.871], [3.883, 5.871, 6.692], [1.753, 7.31, 5.974], [2.078, 7.091, 11.63], [6.474, 2.389, 12.156], [3.405, 0.232, 10.468], [9.83, 2.774, 5.671], [2.514, 5.866, 5.796], [5.71, 3.415, 8.144], [4.788, 0.165, 14.532], [4.024, 1.26, 13.602], [7.04, 8.724, 5.97], [0.945, 3.428, 15.185], [1.999, 8.725, 11.64], [8.46, 1.379, 8.152], [5.31, 3.687, 9.707], [9.926, 0.508, 11.279], [4.424, 7.41, 6.716], [7.552, 7.703, 11.346], [5.634, 8.903, 5.166], [4.712, 6.732, 10.596], [0.08, 2.0, 11.116], [9.16, 6.843, 7.509], [8.917, 5.226, 5.459], [2.975, 1.635, 9.795], [8.212, 7.383, 9.9], [3.354, 1.25, 6.648], [6.888, 8.104, 7.492], [1.565, 6.587, 10.116], [7.098, 3.296, 5.875], [4.581, 2.198, 6.136], [8.854, 0.055, 7.302], [5.044, 1.691, 12.418], [4.462, 9.217, 12.373], [1.863, 7.658, 7.593], [9.436, 10.468, 13.779], [3.494, 2.556, 14.358], [3.142, 9.865, 11.814], [8.114, 7.74, 5.224], [9.456, 1.73, 23.644], [7.264, 5.308, 14.002], [10.608, 8.452, 19.086], [6.647, 1.728, 23.694], [9.457, 5.232, 23.642], [2.956, 5.228, 19.975], [1.717, 3.479, 21.883], [4.212, 8.728, 23.645], [8.275, 8.715, 20.122], [2.499, 7.068, 18.11], [1.552, 5.278, 18.056], [0.251, 10.477, 23.271], [0.19, 5.408, 19.525], [4.832, 10.399, 16.579], [4.207, 1.735, 23.64], [0.791, 0.397, 18.819], [8.084, 1.73, 22.172], [8.586, 10.603, 17.873], [4.248, 6.978, 21.686], [10.065, 8.933, 16.241], [9.463, 8.731, 23.645], [7.569, 8.693, 15.126], [9.377, 1.749, 15.62], [4.204, 5.232, 23.646], [6.646, 5.228, 23.696], [4.242, 3.486, 21.686], [2.01, 1.673, 17.831], [5.501, 6.979, 23.271], [8.553, 10.377, 15.824], [2.836, 5.23, 22.17], [9.546, 3.605, 19.572], [4.055, 6.855, 19.421], [6.904, 5.243, 18.139], [6.967, 3.479, 21.882], [0.254, 6.979, 23.267], [5.312, 6.647, 17.525], [3.555, 8.7, 20.1], [8.609, 1.731, 19.987], [2.984, 1.792, 19.844], [9.493, 3.478, 21.688], [9.332, 7.043, 19.58], [4.396, 3.512, 19.468], [8.084, 5.23, 22.171], [9.549, 10.28, 19.532], [9.496, 10.478, 21.687], [1.397, 5.23, 23.693], [0.435, 3.176, 18.129], [4.293, 10.603, 19.618], [1.397, 1.728, 23.698], [6.653, 8.731, 23.697], [6.97, 10.478, 21.879], [5.496, 3.48, 23.269], [2.935, 3.727, 17.854], [10.648, 5.775, 16.74], [6.972, 6.98, 21.885], [5.504, 10.478, 23.27], [1.72, 10.48, 21.883], [4.247, 10.476, 21.688], [6.696, 3.601, 13.241], [9.497, 6.981, 21.685], [5.533, 1.874, 19.782], [2.839, 8.73, 22.171], [2.833, 1.73, 22.172], [5.769, 10.167, 18.393], [5.49, 5.301, 19.66], [1.723, 6.981, 21.877], [7.442, 5.103, 16.03], [0.247, 3.478, 23.271], [9.265, 5.164, 14.325], [8.088, 8.73, 22.172], [1.403, 8.728, 23.694], [5.653, 3.612, 17.728], [4.004, 1.67, 16.964], [7.016, 1.628, 18.229], [3.199, 10.144, 17.973], [3.624, 6.505, 11.794], [1.526, 0.58, 16.23], [2.661, 0.512, 12.963], [3.52, 5.676, 15.866], [7.628, 1.27, 12.318], [4.182, 3.616, 16.061], [9.55, 3.774, 16.214], [6.691, 0.757, 16.23], [0.622, 4.604, 13.502], [0.711, 1.404, 14.467], [8.258, 3.577, 18.035], [8.181, 5.189, 20.004], [7.744, 6.678, 12.582], [1.364, 9.089, 17.485], [5.729, 8.665, 13.918], [9.054, 7.133, 15.966], [8.228, 6.837, 17.917]]}, "notes_on_the_results": {"known_limit": "Where our DFT code holds a lanthanide's 4f shell in the core, it uses pslibrary's PAW files with an added f projector. That projector was set by agreement with VASP, so a repeat in VASP isn't wholly independent. "}, "run_times": ["melt and quench of 2 cells with the learned potential PET-MAD, 64 runs (164 atoms): 2,026 to 4,630 s each on 4 vCPUs (AMD EPYC, Intel Xeon).", "r²SCAN relaxation in our DFT code, 127 runs (164 atoms): 117 to 1,345 s each on 16 vCPUs (AMD EPYC, Intel Xeon).", "HSE06 single point in our DFT code, 4 runs (164 atoms): 503 to 930 s each on 16 vCPUs (AMD EPYC, Intel Xeon)."]}